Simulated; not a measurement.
{"formula": "CaCuSi4O10", "space_group": "P4/ncc", "property": "vacancy", "of": {"defect": "Ca vacancy", "charge": 0}, "method": {"name": "r²SCAN supercell, relaxed in a fixed cell", "program": "dft", "known_error": "In 25 pure metals the vacancy's energy was 0.3 eV from the measured one on average and up to 1.1 eV off, and five vacancies other than O's in compounds with a gap were 0.2 to 1.1 eV too low; no alloy or metallic compound was checked, and of magnetic compounds only two oxides, whose O vacancies were 0.3 and 0.9 eV too high."}, "notes": ["It is in a ferromagnetic supercell of 128 atoms that repeats every 10.3 Å.", "In the compound the chemical potential of Ca is at most its element's, and wherever it is lower, the vacancy costs less by as much.", "Only the neutral defect was calculated, though in a crystal with a gap a charged one may cost less.", "The remaining notes are on the crystal's structure and ground state.", "r²SCAN can choose the wrong magnetic order, or give one to a crystal that really has none."], "caution": "Some of these results are doubtful; see the notes after them.", "structure": {"origin_choice": 2, "cell": {"a": 7.306, "c": 15.155}, "sites": [["Ca", "4b", 0.75, 0.25, 0], ["Cu", "4c", 0.25, 0.25, 0.082], ["Si", "16g", 0.0022, 0.0731, 0.3531], ["O", "8f", 0.5391, 0.4609, 0.25], ["O", "16g", 0.003, 0.7072, 0.6258], ["O", "16g", 0.0068, 0.1486, 0.0816]], "relaxed_in": "r²SCAN", "starting_structure": "a measured one from the Crystallography Open Database"}, "values": {"formation_energy_with_its_atom_put_in_its_element_eV": 9.71, "the_same_with_no_atom_moved_eV": 10.72, "element_as": "fcc Ca (space group Fm-3m)", "change_of_net_moment_muB": -2.0}, "ground_state": {"method": "r²SCAN", "program": "dft", "energy_above_hull_meV_per_atom": 12, "magnetic_order": "ferromagnetic", "kind_of_order_is_decided_in_this_method": false}, "notes_on_the_results": {"notes": ["Relaxing moves the nearest atoms: 8 O by 0.11 Å outwards on average.", "The crystal's gap in r²SCAN is 2.15 eV, and the vacancy leaves 4.0 empty states in it, about 1.3 eV above the valence band, and 2.0 empty states about 0.2 eV above the valence band. Its filled levels lie up to about 0.2 eV above the valence band.", "Many real oxides, nitrides and halides trap a hole on one or two anions beside a cation's vacancy, and a functional without exact exchange tends to spread it. So such a vacancy's empty levels may lie much deeper in the gap, and nothing here shows that it is a shallow acceptor.", "A learned potential (PET-OMat) gave DFT its first guess, and found no other low minimum by pushing the atoms around this vacancy. Four further starting structures for DFT had a new bond between two of the vacancy's anions. Those gave no clearly lower form.", "The remaining notes are on the crystal's structure and ground state.", "The magnetic order is undecided, since the lowest states are too close to rank with confidence.", "Without a U, the gap in r²SCAN of a compound with moments on an open d shell can be several times too narrow."]}, "run_times": {"this_property": ["The learned potential PET-OMat, relaxations of a supercell with a vacancy (127 atoms, 1 defect position): 6.0 min on 16 vCPUs (AMD EPYC).", "r²SCAN relaxation in a fixed cell, 7 runs (4 k-points, spin-polarised): from 61 s (127 atoms, 2 steps) to 6.0 min (127 atoms, 10 steps) on 16 vCPUs, summing to 21 min.", "r²SCAN single point, 8 runs (spin-polarised): from 33 s (64 atoms, 36 k-points) to 3.3 min (127 atoms, 4 k-points) on 16 vCPUs, summing to 14 min.", "r²SCAN single point (64 atoms, 8 k-points, spin-polarised): 73 s on 4 vCPUs (Intel Xeon).", "Together these used 11 vCPU-hours.", "Its runs, timed or not, include those on the perfect crystal, but not any shared ones behind its element's energy."]}}